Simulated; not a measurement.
{"formula": "CoNi2CuAl4", "space_group": "R-3m", "property": "magnetic ground state among collinear orders", "method": {"name": "r²SCAN", "program": "dft", "known_error": "On metals of V to Ni other than oxides and halides in our tests, it told rightly whether a magnet has a net moment or is an antiferromagnet in 82 of 96, made strong magnets' net moments 14% too large on average, and gave moments to 13 of 22 that have no magnetic order. Its competing phases and elements may have used any of our builds. Put on one zero, their energies agreed within 0.13 meV per atom in nine of ten, but about one magnetic run in fifty ended in another state."}, "notes": ["The moments are spins alone, and a site's is that within a sphere whose radius is about 0.4 of its atom's shortest bond.", "r²SCAN puts the magnetic metals Cr, Fe and Co too low in energy beside many of their compounds, so one that has been made can seem unstable, most of all where that element is among its competing phases.", "Plain r²SCAN's moments in the antiferromagnetic metals that we tested were about right where the measured ones are large, but 1 to 2 μB too high where those are about 2 μB or less. Plain r²SCAN also gives moments, small or large, to many metals that have no magnetic order."], "caution": "Some of these results are doubtful; see the notes after them.", "values": {"magnetic_order": "antiferromagnetic", "kind_of_order_is_decided_in_this_method": true, "net_moment_μB_per_formula_unit": 0.0, "site_moments_μB": {"Co": [0.97, -0.97], "Ni": [0.2, -0.2]}, "list_of_orders": [{"order": "the ground state's order (spins opposed in none of the Co–Co pairs at 4.07 Å, none at 7.05 Å and all at 7.07 Å)", "energy_meV_per_magnetic_atom": -7.0}, {"order": "spins opposed in 2/3 of the Co–Co pairs at 4.07 Å, 2/3 at 7.05 Å and 2/3 at 7.07 Å", "energy_meV_per_magnetic_atom": -2.7}, {"order": "parallel spins", "energy_meV_per_magnetic_atom": 0}, {"order": "spins opposed in 2/3 of the Co–Co pairs at 4.07 Å, 1/3 at 7.05 Å and 1/3 at 7.07 Å", "energy_meV_per_magnetic_atom": 13.8}]}, "structure": {"cell": {"a": 4.071, "c": 19.995}, "sites": [["Co", "3a", 0, 0, 0], ["Ni", "6c", 0, 0, 0.2509], ["Cu", "3b", 0, 0, 0.5], ["Al", "6c", 0, 0, 0.1231], ["Al", "6c", 0, 0, 0.3733]], "relaxed_in": "r²SCAN", "starting_structure": "a calculated one from the Alexandria database"}, "ground_state": {"method": "r²SCAN", "program": "dft", "energy_above_hull_meV_per_atom": 15}, "notes_on_the_results": {"notes": ["By their coarse meshes of k-points, the list's energies can be several meV off.", "Spins are parallel out to 7.05 Å, and opposed in all of the Co–Co pairs at 7.07 Å and in half at 8.15 Å. The spins form alternating (001) layers, 6.7 Å apart.", "This is the lowest state found from eight collinear starts. The list's distances and energies, per Co, are from rougher runs with fewer k-points, on the structure relaxed from parallel spins. With the two compared states relaxed and with the full k-points, this state lies 11.5 meV per Co below parallel spins. The list leaves out further states, from +16.6 up."]}}